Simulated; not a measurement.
{"formula": "Li3Ni4O8", "space_group": "C2/m", "property": "orbital make-up of the electronic states", "method": {"name": "r²SCAN+U (U = 2.4 eV on Ni), with Löwdin's projections of the states", "program": "our DFT code", "known_error": "In our tests on eleven compounds of Cr to Ni, VASP's U, which acts on other orbitals than our DFT code's, gave the d states 1 to 9 points more of the valence edge, in one made the lowest empty state another band's, and moved the d states' centre up by up to 0.4 eV and the anion's p down by up to 0.6 in the five where those were compared, while another choice of orbitals often changes a share by 10 to 60% of itself."}, "notes": ["Our DFT code projects the states on free atoms' orbitals, made orthogonal by Löwdin's method, and our own script averages over energy, so counts and shares are approximate.", "A shell's centre is the mean energy of the middle 80% of its filled states, over all its element's atoms, and its marks are the means around their 10% and 90% points. Its count includes its share of the bonds, so a formally empty shell has one too.", "What a shell has below the lowest energy that is counted, as in the 2s bands of N, O and F, is left out, so its count can be short.", "Energies are from the valence-band top, and states are counted down to −12 eV. A shell may have gaps between its marks, so its centre is a mean and needn't be a level. Weight in a distant band can pull a mark far out, and the centre too.", "The U lowers the filled states of the shell that it acts on and raises the empty ones, so these figures depend on its size.", "The shares of the highest filled and the lowest empty state are means over any states that are degenerate with them. Those within 0.3 eV can differ, since a flatter band nearby can outweigh that state.", "The rest of the states lies in shells that aren't named, such as most elements' outer s, or in no orbital, as between the atoms. Most metals' empty p shells aren't projected on, so their neighbours' counts and shares take in part of that weight.", "The remaining notes are on the crystal's structure and ground state.", "In our tests on oxides, the gap in r²SCAN with a U missed measured ones by 0.5 eV on average, and was about as often too wide as too narrow.", "r²SCAN+U can choose the wrong magnetic order, or give one to a crystal that really has none."], "caution": "The crystal's structure or ground state is in some doubt; see the notes after the results.", "structure": {"cell": {"a": 10.103, "b": 5.538, "c": 5.751, "beta": 124.47}, "sites": [["Li", "2a", 0, 0, 0], ["Li", "4e", 0.25, 0.25, 0], ["Ni", "2c", 0, 0, 0.5], ["Ni", "2d", 0, 0.5, 0.5], ["Ni", "4f", 0.25, 0.25, 0.5], ["O", "4i", 0.2233, 0, 0.7044], ["O", "4i", 0.2475, 0, 0.2796], ["O", "8j", 0.001, 0.2469, 0.7202]], "relaxed_in": "r²SCAN+U (U = 2.4 eV on Ni)", "starting_structure": "a calculated one from the Materials Project"}, "values": {"filled_shells": {"Ni 3d": {"electrons_per_atom": 8.0, "centre_eV": -3.94, "lower_mark_eV": -6.3, "upper_mark_eV": -1.8}, "O 2p": {"electrons_per_atom": 5.0, "centre_eV": -3.61, "lower_mark_eV": -6.3, "upper_mark_eV": -1.3}}, "shares_within_0.3_eV_of_the_valence_band_top_percent": {"O 2p": 71, "Ni 3d": 28, "the rest": 2}, "shares_within_0.3_eV_of_the_conduction_band_bottom_percent": {"O 2p": 50, "Ni 3d": 45, "the rest": 6}, "shares_of_the_highest_filled_state_percent": {"O 2p": 72, "Ni 3d": 27, "the rest": 1}, "shares_of_the_lowest_empty_state_percent": {"O 2p": 47, "Ni 3d": 45, "the rest": 7}, "other_spins_edge_below_the_valence_band_top_eV": 0.0, "other_spins_edge_above_the_conduction_band_bottom_eV": 0.4, "top_and_bottom_have_opposite_spins": true}, "ground_state": {"method": "r²SCAN+U", "program": "our DFT code", "energy_above_hull_meV_per_atom": 18, "magnetic_order": "ferrimagnetic"}, "notes_on_the_results": {"notes": ["The remaining notes are on the crystal's structure and ground state.", "The electrons with a U may settle in several states, and this is the lowest that a search found in this cell."]}, "run_times": {"this_property": ["Our DFT code, r²SCAN+U single point with density of states (15 atoms, 294 k-points, 2,028-point k-mesh for the density of states, spin-polarised): 1.7 min on 16 vCPUs (Intel Xeon)."]}}